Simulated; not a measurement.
{"formula": "MgCu4Bi", "space_group": "F-43m", "property": "plasma frequency and Fermi velocity", "method": {"name": "r²SCAN", "program": "The DFT code and BoltzTraP2 26.3.1", "known_error": "In our tests on 28 metals, its plasma frequencies missed the measured ones by 13% in the median and were mostly too high, most of all in the magnets Fe and FeSn, at 1.7 and 2.6 times the measured."}, "notes": ["BoltzTraP2 interpolated the bands from 511 irreducible k-points. The sums over the Fermi surface are at 300 K, without spin–orbit coupling. The plasma frequency is Drude's, unscreened. All electrons are taken to have one mean free path λ, which isn't calculated. Correlations that make electrons heavier are left out."], "values": {"plasma_frequency_eV": 5.25, "rms_fermi_velocity_1e5_m_per_s": 7.54, "resistivity_times_mean_free_path_1e-16_ohm_m2": 14.2}, "structure": {"cell": {"a": 7.158}, "sites": [["Mg", "4a", 0, 0, 0], ["Cu", "16e", 0.6261, 0.6261, 0.6261], ["Bi", "4c", 0.25, 0.25, 0.25]], "relaxed_in": "r²SCAN", "starting_structure": "a calculated one from the Alexandria database"}, "ground_state": {"method": "r²SCAN", "program": "dft", "energy_above_hull_meV_per_atom": 102, "magnetic_order": "none"}, "notes_on_the_results": {"notes": ["On their own k-mesh, these sums have 0.28 states per eV and atom at the Fermi level."]}, "run_times": {"this_property": ["r²SCAN single point with band energies, 6 runs (6 atoms, 8×8×8 k-mesh): from 16 s (bands at 35 k-points) to 42 s (bands at 320 k-points) on 4 vCPUs (Intel Xeon), summing to 2.8 min.", "r²SCAN single point with band energies (6 atoms, 8×8×8 k-mesh, bands at 511 k-points): 6 s on 16 vCPUs (AMD EPYC).", "BoltzTraP2, band interpolation and Boltzmann transport, 4 runs (6 atoms, 3 bands): from 6 s (35 irreducible k-points) to 14 s (511 irreducible k-points) on 4 vCPUs, summing to 35 s.", "Together these used 15 vCPU-minutes."]}}